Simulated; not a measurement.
{"formula": "TiNbAs", "space_group": "Pnma", "property": "orbital make-up of the electronic states", "method": {"name": "r²SCAN, with Löwdin's projections of the states", "program": "our DFT code", "known_error": "In our tests on 61 crystals, our DFT code and VASP agreed within 0.05 eV on a centre and 1 point on a share nine times in ten, but another choice of orbitals often changes a share by 10 to 60% of itself, and typically moves a centre by 0.1 eV, or by 0.3 for an early metal's d and 0.7 for a metal's p."}, "notes": ["Our DFT code projects the states on free atoms' orbitals, made orthogonal by Löwdin's method, and our own script averages over energy, so counts and shares are approximate.", "A shell's centre is the mean energy of the middle 80% of its filled states, over all its element's atoms, and its marks are the means around their 10% and 90% points. Its count includes its share of the bonds, so a formally empty shell has one too.", "Energies are from the Fermi level, and states are counted down to −17 eV. A shell may have gaps between its marks, so its centre is a mean and needn't be a level. Weight in a distant band can pull a mark far out, and the centre too.", "Densities of states are of both spins, and are converged to about 5%, except beside narrow peaks and in dips. Those at the Fermi level are averaged over about 0.1 eV, so beside a steep edge they take in its tail.", "The rest of the states lies in shells that aren't named, such as most elements' outer s, or in no orbital, as between the atoms. Most metals' empty p shells aren't projected on, so their neighbours' counts and shares take in part of that weight."], "structure": {"cell": {"a": 6.764, "b": 3.517, "c": 8.413}, "sites": [["Ti", "4c", 0.0476, 0.25, 0.1685], ["Nb", "4c", 0.139, 0.25, 0.5616], ["As", "4c", 0.2443, 0.25, 0.8579]], "relaxed_in": "r²SCAN", "starting_structure": "a calculated one from the Open Quantum Materials Database"}, "values": {"filled_shells": {"Ti 3d": {"electrons_per_atom": 2.9, "centre_eV": -1.98, "lower_mark_eV": -5.2, "upper_mark_eV": -0.5}, "Nb 4d": {"electrons_per_atom": 4.5, "centre_eV": -2.62, "lower_mark_eV": -6.4, "upper_mark_eV": -1.0}, "As 4s": {"electrons_per_atom": 1.5, "centre_eV": -12.42, "lower_mark_eV": -13.0, "upper_mark_eV": -10.4}, "As 4p": {"electrons_per_atom": 3.7, "centre_eV": -4.67, "lower_mark_eV": -6.2, "upper_mark_eV": -2.6}}, "states_at_the_fermi_level_per_eV_per_atom": 0.49, "mean_states_per_eV_per_atom_in_ranges_from_the_fermi_level": {"−1.5 to 0 eV": 0.6, "−0.3 to 0 eV": 0.42, "0 to 0.3 eV": 0.56, "0 to 1.5 eV": 0.89}, "shares_at_the_fermi_level_percent": {"Ti 3d": 58, "Nb 4d": 32, "As 4p": 5, "As 4s": 1, "the rest": 5}, "states_at_the_fermi_level_per_eV_per_atom_of_its_element": {"Ti 3d": 0.85, "Nb 4d": 0.46, "As 4s": 0.009, "As 4p": 0.072}}, "ground_state": {"method": "r²SCAN", "program": "our DFT code", "energy_above_hull_meV_per_atom": 0, "magnetic_order": "none"}, "notes_on_the_results": {"notes": ["Within 1.5 eV of the Fermi level the density of states, per eV and atom and averaged over about 0.1 eV, is highest (1.53) at −1.45 eV. It stays above half of that from −2.38 to −1.23 eV, which reaches beyond those 1.5 eV. Within 1.5 eV of the Fermi level it is lowest (0.27) at −0.45 eV."]}, "run_times": {"this_property": ["Our DFT code, r²SCAN single point with density of states (12 atoms, 300 k-points, 1,520-point k-mesh for the density of states): 38 s on 16 vCPUs (AMD EPYC)."]}}